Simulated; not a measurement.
{"material": "amorphous SiO₂/largely crystalline HfO₂ with an oxide layer of 75% Yb and 25% Sr", "family": "dipole layers between amorphous silica and largely crystalline hafnia", "design": {"dopant": "Yb", "codopant": "Sr", "share": 25}, "added_cations_1e14_per_cm2": {"Sr": 1.81, "Yb": 5.44}, "method": "Learned potentials made this structure. NEP89 quenched the two films, and PET-MAD relaxed them, and then, with every mass set to 25 u, melted the middle of the stack at 5000 K, held it at 3200 K for 4.5 ps, cooled it to 1400 K in 9 ps and then to 100 K, and relaxed it. r²SCAN in VASP at 420 eV (PAW, Γ point, dipole correction) then relaxed it for up to 12 steps, towards 0.12 eV/Å. Atoms tagged 0 stayed where the potentials put them, and those tagged 2 moved as one body. A threshold shift is the vacuum step of a blank, which is the same stack with a layer of HfO₂, less this stack's. The learned potential is poor for open 4f shells, so it melted Lu in place of Yb, and only the DFT relaxation tells the two apart. There Yb is trivalent, with its 4f electrons held in the core, so their levels are left out of the gap. Our DFT code has no PAW file of Eu, Gd or Yb with 4f in the core, so VASP calculated these cells. The undoped ones are our DFT code's.", "check_against_measurements": "This method missed its check: for six elements, differences between mean shifts were 0.32 V off, where 0.25 was allowed and predicting no change gives 0.44. That supports a large change's direction, and not its size. The other quantities are unchecked. Measured with Sr alone, in other stacks: the most negative of five caps of unknown dose (Kirsch et al., Applied Physics Letters, 2008), whose shifts were 0.25 to 0.6 V in size (Sivasubramani et al., VLSI Symposium 2007). No measured shift was compared for Yb.", "limits": "There is no silicon channel, gate metal or fixed charge, and the layer was put at the interface by hand. The potentials have no explicit long-range electrostatics. PET-MAD's energies favour large dipoles more than r²SCAN's do, so it probably exaggerates differences between layers. The slab's free faces can set its gap. The melt's height is fixed by an assumed volume for each oxide, which the added thickness mostly repeats.", "note": "This is one small glass. Its step scatters from glass to glass by 0.6 to 1.2 V, depending on the layer, so only the mean of many is a prediction. A state's shares are of its weight inside VASP's PAW spheres, and another division would give other shares.", "zero_of_the_shifts": "The blank only adds HfO₂ to HfO₂, which should shift nothing, yet its vacuum step lies 0.26 ± 0.05 V from that of the stack with no layer, for an unknown cause. So the zero of these shifts is unsure by about that much, and those from the blank were mostly more negative than the measured ones.", "threshold_shift_of_all_cells_V": {"mean": -0.468, "standard_error": 0.078, "cells": 127, "mean_from_the_stack_with_no_layer": -0.205}, "r2SCAN": {"vacuum_step_hafnia_less_silica_eV": -1.291, "slab_gap_eV": 3.895, "highest_filled_state_shares": {"O": 0.92, "Si": 0.0, "Hf": 0.07, "Yb": 0.01, "Sr": 0.0}, "lowest_empty_state_shares": {"O": 0.12, "Si": 0.0, "Hf": 0.88, "Yb": 0.0, "Sr": 0.0}, "threshold_shift_V": 0.2, "largest_force_left_eV_per_angstrom": 0.155, "dopants": {"Sr": {"effective_coordination_number": 5.27, "oxygen_bond_angstrom": 2.549, "share_of_its_oxygens_on_Si": 0.83, "share_of_its_oxygens_on_Hf": 0.17}, "Yb": {"effective_coordination_number": 5.0, "oxygen_bond_angstrom": 2.197, "share_of_its_oxygens_on_Si": 0.35, "share_of_its_oxygens_on_Hf": 0.62}}, "Si_O_Si_bridges": 41, "oxygens_on_one_Si": 14, "O_O_bonds": 0}, "structure_from_the_learned_potentials": {"cell_angstrom": [10.5, 10.5, 29.0], "elements": "O O O Si O O Si Si O O O O O O Si O O Si Si O O O Si O O Si Si Si Si O O O Si Si O O O O O O O O O Si O Si O O O O O O Si Si Si O Si O Si O Si O O Si O Si Si O O O O O O O Hf Hf O O O Hf O O O Hf O Hf Hf O O O O Hf O Hf O O Hf O Hf O Hf O O Hf O Hf O O O O O O Hf O O O O Hf Hf Hf O O O O O Hf O Hf O O O Hf Hf Hf O O Hf O Hf O O O O O O Yb Sr O Yb O O O Yb O O O O O Yb Yb Yb Sr O", "tags": "0101010001001100011110011111000000101000011100110011001110000000111100112121111221111222211111112111122221221222211122112221111212112112212211211111111111111111111", "positions_angstrom": [[1.491, 1.993, 8.663], [2.45, 3.767, 10.331], [9.067, 2.102, 5.157], [10.33, 8.357, 13.787], [9.126, 8.83, 7.315], [3.716, 8.24, 10.434], [10.117, 4.784, 8.039], [3.852, 3.66, 6.326], [1.049, 8.034, 7.382], [5.9, 8.459, 9.037], [8.272, 7.332, 5.314], [5.706, 0.946, 7.884], [6.966, 1.937, 9.851], [0.273, 10.146, 8.894], [5.2, 6.271, 6.941], [8.322, 10.027, 5.12], [3.523, 3.583, 7.886], [0.691, 1.002, 9.661], [1.833, 3.986, 11.805], [0.232, 3.604, 11.891], [7.698, 10.098, 9.514], [2.605, 4.09, 5.414], [10.39, 8.672, 8.317], [1.502, 0.784, 11.035], [2.09, 5.455, 12.35], [7.215, 2.18, 11.457], [6.886, 8.917, 10.202], [9.661, 3.436, 10.664], [1.323, 4.971, 5.788], [8.034, 4.657, 5.511], [4.728, 7.453, 5.935], [4.507, 6.543, 8.388], [7.152, 0.854, 8.635], [3.943, 8.838, 6.231], [3.696, 10.02, 12.528], [4.949, 4.838, 6.236], [9.99, 4.604, 9.612], [9.481, 3.463, 7.335], [6.614, 1.457, 5.438], [8.233, 0.871, 7.416], [0.058, 4.29, 5.049], [5.912, 9.357, 11.452], [4.464, 4.613, 13.608], [4.339, 8.042, 8.954], [1.112, 4.947, 7.416], [1.286, 8.006, 5.769], [9.859, 1.91, 10.106], [3.91, 1.697, 9.696], [4.82, 10.1, 5.804], [6.773, 6.34, 7.202], [8.226, 3.499, 11.395], [10.149, 7.726, 9.64], [9.26, 3.594, 5.718], [5.319, 1.043, 6.294], [2.883, 2.746, 9.09], [4.584, 7.582, 12.884], [5.695, 3.519, 13.678], [9.29, 6.03, 7.399], [9.034, 8.709, 5.69], [0.013, 8.662, 5.041], [8.076, 6.075, 6.318], [2.578, 8.879, 5.38], [1.52, 6.485, 5.292], [8.101, 0.973, 5.793], [1.239, 7.62, 14.117], [4.392, 8.788, 11.835], [9.481, 7.515, 11.122], [10.276, 9.829, 14.499], [3.565, 8.89, 7.81], [4.25, 2.17, 5.898], [5.767, 2.622, 12.2], [7.917, 1.022, 12.315], [6.892, 5.388, 23.253], [9.518, 3.305, 18.592], [4.18, 5.625, 23.353], [5.177, 9.0, 19.544], [1.424, 3.814, 19.777], [0.989, 10.437, 19.843], [5.388, 9.745, 17.699], [4.297, 1.723, 23.392], [8.204, 0.274, 23.395], [3.846, 7.553, 18.863], [6.771, 3.68, 19.924], [7.531, 9.867, 17.412], [8.611, 4.127, 16.176], [6.962, 7.316, 22.566], [1.398, 3.581, 21.784], [5.259, 7.338, 23.786], [10.478, 3.506, 23.372], [2.862, 0.662, 15.593], [6.231, 7.106, 19.809], [7.588, 4.123, 17.897], [7.233, 9.506, 19.439], [0.022, 3.657, 16.436], [8.416, 1.294, 20.912], [10.27, 7.488, 19.615], [9.555, 9.096, 23.188], [1.9, 6.452, 20.194], [10.487, 5.43, 19.363], [8.539, 5.686, 18.816], [5.443, 2.137, 19.262], [8.021, 8.074, 23.959], [8.307, 6.198, 21.422], [9.17, 5.125, 22.946], [5.688, 1.972, 21.959], [9.974, 1.37, 19.294], [2.711, 2.132, 22.31], [4.891, 5.412, 21.538], [6.815, 10.318, 15.58], [2.326, 5.038, 22.79], [2.975, 0.014, 23.552], [8.48, 9.029, 21.477], [6.382, 3.894, 21.804], [2.343, 3.779, 16.542], [3.261, 9.35, 21.113], [3.949, 1.622, 18.001], [10.254, 6.785, 23.432], [4.17, 8.952, 23.022], [3.369, 6.228, 13.634], [2.563, 3.011, 18.297], [4.628, 3.673, 23.867], [5.488, 0.033, 23.512], [8.015, 3.312, 22.851], [9.052, 7.474, 14.3], [10.056, 8.693, 12.173], [8.255, 7.672, 19.548], [0.274, 5.107, 14.99], [9.382, 1.817, 22.729], [0.496, 2.159, 15.143], [0.203, 0.368, 23.34], [0.973, 1.829, 17.837], [4.794, 5.808, 19.297], [6.824, 0.132, 21.886], [1.254, 6.75, 16.016], [7.885, 7.89, 10.916], [2.874, 7.366, 23.248], [1.684, 0.236, 21.819], [4.11, 3.766, 19.48], [1.29, 6.843, 22.041], [5.795, 8.787, 21.619], [0.349, 1.882, 21.258], [0.012, 5.106, 21.426], [0.832, 8.812, 22.155], [5.319, 0.438, 20.238], [6.681, 2.09, 17.74], [1.732, 8.426, 19.224], [7.423, 9.435, 13.54], [2.45, 2.811, 12.776], [8.936, 5.367, 13.827], [8.233, 8.095, 17.559], [5.022, 2.426, 14.73], [1.284, 8.512, 17.067], [0.854, 0.135, 16.284], [5.851, 5.143, 17.802], [9.321, 0.322, 17.736], [9.522, 6.132, 11.899], [3.074, 6.36, 15.562], [0.687, 5.46, 17.518], [3.556, 1.359, 11.644], [2.765, 2.615, 14.87], [4.964, 0.748, 16.22], [10.345, 1.149, 12.857], [7.083, 4.268, 13.866]]}, "structure_after_r2SCAN": {"cell_angstrom": [10.5, 10.5, 29.0], "elements": "O O O Si O O Si Si O O O O O O Si O O Si Si O O O Si O O Si Si Si Si O O O Si Si O O O O O O O O O Si O Si O O O O O O Si Si Si O Si O Si O Si O O Si O Si Si O O O O O O O Hf Hf O O O Hf O O O Hf O Hf Hf O O O O Hf O Hf O O Hf O Hf O Hf O O Hf O Hf O O O O O O Hf O O O O Hf Hf Hf O O O O O Hf O Hf O O O Hf Hf Hf O O Hf O Hf O O O O O O Yb Sr O Yb O O O Yb O O O O O Yb Yb Yb Sr O", "tags": "0101010001001100011110011111000000101000011100110011001110000000111100112121111221111222211111112111122221221222211122112221111212112112212211211111111111111111111", "positions_angstrom": [[1.491, 1.993, 8.663], [2.467, 3.742, 10.312], [9.067, 2.102, 5.157], [10.598, 8.355, 13.725], [9.126, 8.83, 7.315], [3.717, 8.219, 10.435], [10.117, 4.784, 8.039], [3.852, 3.66, 6.326], [1.049, 8.034, 7.382], [5.908, 8.433, 9.05], [8.272, 7.332, 5.314], [5.706, 0.946, 7.884], [6.982, 1.938, 9.847], [0.272, 10.144, 8.897], [5.2, 6.271, 6.941], [8.322, 10.027, 5.12], [3.523, 3.583, 7.886], [0.686, 1.003, 9.658], [1.893, 3.969, 11.801], [0.277, 3.626, 11.9], [7.694, 10.093, 9.504], [2.605, 4.09, 5.414], [10.39, 8.672, 8.317], [1.509, 0.781, 11.028], [2.198, 5.437, 12.306], [7.258, 2.189, 11.448], [6.877, 8.931, 10.212], [9.698, 3.456, 10.677], [1.323, 4.971, 5.788], [8.034, 4.657, 5.511], [4.728, 7.453, 5.935], [4.507, 6.543, 8.388], [7.152, 0.854, 8.635], [3.943, 8.838, 6.231], [3.628, 9.945, 12.532], [4.949, 4.838, 6.236], [10.012, 4.616, 9.612], [9.481, 3.463, 7.335], [6.614, 1.457, 5.438], [8.233, 0.871, 7.416], [0.058, 4.29, 5.049], [5.884, 9.401, 11.44], [4.468, 4.554, 13.66], [4.338, 8.038, 8.956], [1.112, 4.947, 7.416], [1.286, 8.006, 5.769], [9.881, 1.93, 10.11], [3.907, 1.654, 9.668], [4.82, 10.1, 5.804], [6.773, 6.34, 7.202], [8.261, 3.506, 11.388], [10.125, 7.719, 9.629], [9.26, 3.594, 5.718], [5.319, 1.043, 6.294], [2.892, 2.728, 9.08], [4.667, 7.523, 12.844], [5.795, 3.567, 13.658], [9.29, 6.03, 7.399], [9.034, 8.709, 5.69], [0.013, 8.662, 5.041], [8.076, 6.075, 6.318], [2.578, 8.879, 5.38], [1.52, 6.485, 5.292], [8.101, 0.973, 5.793], [1.516, 7.576, 13.956], [4.393, 8.753, 11.84], [9.49, 7.51, 11.123], [10.646, 9.814, 14.446], [3.565, 8.89, 7.81], [4.25, 2.17, 5.898], [5.835, 2.672, 12.186], [7.97, 1.022, 12.294], [7.208, 5.306, 23.141], [9.86, 3.208, 18.384], [4.496, 5.543, 23.24], [5.552, 8.899, 19.416], [1.742, 3.743, 19.663], [1.253, 10.313, 19.772], [5.754, 9.638, 17.579], [4.613, 1.64, 23.28], [8.52, 0.191, 23.282], [4.178, 7.493, 18.794], [7.115, 3.602, 19.822], [7.898, 9.71, 17.281], [8.867, 4.119, 16.042], [7.278, 7.233, 22.454], [1.714, 3.499, 21.671], [5.574, 7.256, 23.673], [10.794, 3.423, 23.26], [3.196, 0.697, 15.566], [6.558, 7.006, 19.705], [7.878, 4.057, 17.794], [7.601, 9.348, 19.272], [0.29, 3.647, 16.368], [8.734, 1.206, 20.804], [10.6, 7.376, 19.551], [9.87, 9.014, 23.076], [2.24, 6.354, 20.096], [10.824, 5.338, 19.274], [8.872, 5.567, 18.738], [5.793, 2.064, 19.19], [8.337, 7.991, 23.847], [8.623, 6.116, 21.309], [9.486, 5.043, 22.834], [6.003, 1.89, 21.847], [10.304, 1.252, 19.196], [3.027, 2.05, 22.198], [5.206, 5.33, 21.426], [7.143, 10.261, 15.485], [2.642, 4.956, 22.677], [3.291, -0.068, 23.44], [8.795, 8.947, 21.365], [6.698, 3.812, 21.692], [2.58, 3.708, 16.555], [3.573, 9.315, 21.006], [4.299, 1.508, 17.988], [10.569, 6.703, 23.32], [4.486, 8.87, 22.91], [3.407, 6.235, 13.629], [2.89, 2.878, 18.253], [4.943, 3.59, 23.755], [5.804, -0.049, 23.4], [8.331, 3.23, 22.739], [9.411, 7.45, 14.405], [10.115, 8.676, 12.159], [8.593, 7.54, 19.435], [0.525, 5.061, 14.901], [9.698, 1.735, 22.617], [0.771, 2.115, 15.157], [0.518, 0.285, 23.227], [1.355, 1.65, 17.859], [5.098, 5.739, 19.218], [7.14, 0.05, 21.774], [1.354, 6.782, 15.939], [7.896, 7.95, 10.973], [3.189, 7.283, 23.136], [2.0, 0.154, 21.707], [4.448, 3.676, 19.397], [1.606, 6.761, 21.928], [6.111, 8.704, 21.507], [0.667, 1.814, 21.142], [0.329, 5.014, 21.32], [1.148, 8.73, 22.043], [5.76, 0.332, 20.107], [6.953, 2.071, 17.615], [2.048, 8.343, 19.148], [7.59, 9.366, 13.423], [2.499, 2.775, 12.752], [9.081, 5.349, 13.908], [8.624, 7.945, 17.424], [5.266, 2.421, 14.724], [1.536, 8.501, 17.014], [1.203, 0.115, 16.244], [6.166, 5.077, 17.722], [9.627, 0.238, 17.639], [9.513, 6.14, 11.92], [3.169, 6.355, 15.562], [0.929, 5.464, 17.404], [3.551, 1.285, 11.614], [3.035, 2.645, 14.826], [5.329, 0.746, 16.19], [10.437, 1.211, 12.921], [7.152, 4.374, 13.832]]}, "run_times": ["melt and quench of 2 cells with the learned potential PET-MAD, 64 runs (163 atoms): 2,283 to 5,986 s each on 4 vCPUs (AMD EPYC, Intel Xeon).", "r²SCAN relaxation in VASP, 127 runs (163 atoms): 1,312 to 5,011 s each on 16 vCPUs (AMD EPYC, Intel Xeon).", "HSE06 single point in VASP, 4 runs (163 atoms): 970 to 1,998 s each on 16 vCPUs (AMD EPYC)."]}